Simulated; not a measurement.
{"series": "Capture at the levels of Ta_Hf–v_O in Hf₀.₅Zr₀.₅O₂ in hafnia's polar orthorhombic form, with Hf and Zr in alternate (001) planes", "what_changes": "the charge", "about": "These values are gathered from the members' own records, and the series may have further members that aren't given here. A pair of members is compared in the methods that have both. The methods disagree on it if two put it in opposite orders, each by more than any stated margin, and it's otherwise too close to tell if one is within that margin. Signs are counted likewise. A percentage is null where the mean size is within the margin. Agreement between methods doesn't show that they're right.", "quantities": [{"quantity": "the level above the valence band, in eV", "methods_and_checks": ["DFT, in supercells of 120 to 224 sites, with the screened hybrid HSE06, r²SCAN with 1/ε∞ of exact exchange (DD-r²SCAN), the middle-range hybrid HISS and plain r²SCAN. Each has its own band edges and its own curves, along the line between the two charges' minima. A small v is a vacancy. HSE06's levels passed their lab check, missing 55 measured ones, mostly in Si, Ge and GaN, by 0.13 eV on average (10% of the gap), while HISS's and r²SCAN's failed it. HSE06's differences within a host missed by 0.14 eV, nearly their own mean size, its only three in oxides were about 0.4 eV too shallow, and no gate oxide or silicon nitride was checked."], "members": [{"member": "(+3/+2)", "note": "It lies on site 3 of O's 4 kinds (2 Hf and 2 Zr at a mean 2.19 Å in the crystal). +2 is never the stable charge.", "HSE06": 3.66, "DD-r²SCAN": 4.0, "HISS": 4.31, "r²SCAN": 2.82}, {"member": "(+1/0)", "note": "It lies on site 3 of O's 4 kinds (2 Hf and 2 Zr at a mean 2.19 Å in the crystal).", "HSE06": 4.53, "DD-r²SCAN": 4.88, "HISS": 5.14, "r²SCAN": 3.74}, {"member": "(-2/-3)", "note": "It lies on site 1 of O's 4 kinds (1 Hf and 2 Zr at a mean 2.11 Å in the crystal).", "HSE06": 5.03, "DD-r²SCAN": 5.5, "HISS": 5.81, "r²SCAN": 4.22}], "agreement": {"margin": 0.03, "all methods": {"on_each_member's_sign": {"disagree": 0}, "on_each_pair's_order": {"disagree": 0}}, "DD-r²SCAN against HSE06": {"on_each_member's_sign": {"disagree": 0}, "on_each_pair's_order": {"disagree": 0}, "mean_difference": 0.387, "mean_absolute_difference_as_percent_of_the_mean_size": 8.8, "mean_absolute_difference_in_changes_between_members_as_percent_of_their_mean_size": 9.5}, "HISS against HSE06": {"on_each_member's_sign": {"disagree": 0}, "on_each_pair's_order": {"disagree": 0}, "mean_difference": 0.68, "mean_absolute_difference_as_percent_of_the_mean_size": 15.4, "mean_absolute_difference_in_changes_between_members_as_percent_of_their_mean_size": 12.4}, "r²SCAN against HSE06": {"on_each_member's_sign": {"disagree": 0}, "on_each_pair's_order": {"disagree": 0}, "mean_difference": -0.813, "mean_absolute_difference_as_percent_of_the_mean_size": 18.5, "mean_absolute_difference_in_changes_between_members_as_percent_of_their_mean_size": 3.6}}}, {"quantity": "the mean of the two charges' relaxation energies, in eV", "methods_and_checks": ["DFT, in supercells of 120 to 224 sites, with the screened hybrid HSE06, r²SCAN with 1/ε∞ of exact exchange (DD-r²SCAN), the middle-range hybrid HISS and plain r²SCAN. Each has its own band edges and its own curves, along the line between the two charges' minima. A small v is a vacancy. These missed their lab check: 20 in HSE06, mostly in GaN, were too large by 0.17 eV on average (53% of their mean), as an offset and not a factor, though changes within a host were good to 28%."], "members": [{"member": "(+3/+2)", "note": "It lies on site 3 of O's 4 kinds (2 Hf and 2 Zr at a mean 2.19 Å in the crystal). +2 is never the stable charge.", "HSE06": 1.3, "DD-r²SCAN": 1.34, "HISS": 1.41, "r²SCAN": 1.19}, {"member": "(+1/0)", "note": "It lies on site 3 of O's 4 kinds (2 Hf and 2 Zr at a mean 2.19 Å in the crystal).", "HSE06": 0.76, "DD-r²SCAN": 0.8, "HISS": 0.83, "r²SCAN": 0.68}, {"member": "(-2/-3)", "note": "It lies on site 1 of O's 4 kinds (1 Hf and 2 Zr at a mean 2.11 Å in the crystal).", "HSE06": 0.75, "DD-r²SCAN": 0.78, "HISS": 0.83, "r²SCAN": 0.67}], "agreement": {"margin": 0.03, "all methods": {"on_each_member's_sign": {"disagree": 0}, "on_each_pair's_order": {"disagree": 0}}, "DD-r²SCAN against HSE06": {"on_each_member's_sign": {"disagree": 0}, "on_each_pair's_order": {"disagree": 0}, "mean_difference": 0.0367, "mean_absolute_difference_as_percent_of_the_mean_size": 3.9, "mean_absolute_difference_in_changes_between_members_as_percent_of_their_mean_size": 1.8}, "HISS against HSE06": {"on_each_member's_sign": {"disagree": 0}, "on_each_pair's_order": {"disagree": 0}, "mean_difference": 0.0867, "mean_absolute_difference_as_percent_of_the_mean_size": 9.3, "mean_absolute_difference_in_changes_between_members_as_percent_of_their_mean_size": 7.3}, "r²SCAN against HSE06": {"on_each_member's_sign": {"disagree": 0}, "on_each_pair's_order": {"disagree": 0}, "mean_difference": -0.09, "mean_absolute_difference_as_percent_of_the_mean_size": 9.6, "mean_absolute_difference_in_changes_between_members_as_percent_of_their_mean_size": 5.5}}}, {"quantity": "the classical barrier to capturing an electron, in eV, where the level is in the gap and the curves give one under 2.5", "methods_and_checks": ["DFT, in supercells of 120 to 224 sites, with the screened hybrid HSE06, r²SCAN with 1/ε∞ of exact exchange (DD-r²SCAN), the middle-range hybrid HISS and plain r²SCAN. Each has its own band edges and its own curves, along the line between the two charges' minima. A small v is a vacancy. These missed their lab check: half of 16 in HSE06 were 0.12 to 2.3 eV where the measured activation energy is under 0.09, so a high one doesn't show that the real capture is slow."], "members": [{"member": "(+3/+2)", "note": "It lies on site 3 of O's 4 kinds (2 Hf and 2 Zr at a mean 2.19 Å in the crystal). +2 is never the stable charge. HSE06's, DD-r²SCAN's, HISS's and r²SCAN's rest on an extended curve.", "r²SCAN": 0.07}, {"member": "(+1/0)", "note": "It lies on site 3 of O's 4 kinds (2 Hf and 2 Zr at a mean 2.19 Å in the crystal). HSE06's and r²SCAN's rest on an extended curve.", "HSE06": 0.05, "r²SCAN": 0.0}, {"member": "(-2/-3)", "note": "It lies on site 1 of O's 4 kinds (1 Hf and 2 Zr at a mean 2.11 Å in the crystal).", "HSE06": 0.01, "DD-r²SCAN": 0.0, "HISS": 0.01, "r²SCAN": 0.07}]}]}